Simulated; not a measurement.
{"material": "amorphous Sn₅₀Ga₄₀Mg₁₀ oxide", "family": "amorphous oxide semiconductors", "design": {"base": "Sn", "second": "Mg", "second_percent": 10, "third": "Ga", "third_percent": 40, "fourth": null, "fourth_percent": 0}, "nominal_atomic_percent": {"Ga": 14.81, "Mg": 3.7, "O": 62.96, "Sn": 18.52}, "method": "One cell of this glass, which learned potentials quenched from the melt and DFT then relaxed. One cell's values scatter about the glass's. Springs kept the hot anions from pairing. So fast a quench leaves more disorder than a real glass has, and the composition may really crystallise or unmix. VASP then calculated the cells in r²SCAN+rVV10 at one k-point, without spin. A cell counts as relaxed if no force is over 0.15 eV/Å. A learned potential proposes how the ions follow a strain or a field, and directions in which it slides are pinned. That can leave one cell's modulus a fifth too high. The moduli are Voigt's averages, an upper bound. Neighbours are counted within 1.32 times the cation's usual distance to its three nearest anions, and their means are over the cations. The mean bond length averages each kind of bond's median. The formation energy is from the elements' crystals and molecules, whose runs had their own cutoff and k-meshes, with no correction. The electrons' responses are plain r²SCAN's. ε∞ is from our DFT code, by perturbation theory on a 3×3×3 mesh, with the cells as VASP had relaxed them. The ions' part of κ is VASP's, with Born charges from a finite field at one k-point. The spectrum is VASP's, of independent electrons on a 3×3×3 mesh, with the empty bands raised by HSE06's shift. Tauc's line is fitted where α is 30,000 to 200,000 per cm, and no gap is given where it ends well below the cells' lowest transitions. The index is at 633 nm, from our DFT code's ε∞, with that spectrum's dispersion.", "check_against_measurements": {"summary": "Against measurements on dense films and bulk glasses of oxides and oxynitrides, this method's mean error, and its root-mean-square error in a change, were: density 1% low and 5% (45 cases); Young's modulus 18% low and 21% (29 cases); index 1% high and 3% (34 cases); dielectric constant κ 3% low and 37% (76 cases); Tauc gap 13% low and 23% (31 cases, and 1 with no value). Over amorphous materials of all sorts, they were 1% high and 2% for 50 bond lengths, and 1% high and 13% for 53 coordination numbers. No formation energy or thermal conductivity was compared. Those cases had ε∞ from VASP's finite field at one k-point, so the index and κ with our DFT code's ε∞ haven't been compared with measurements.", "properties": {"density": {"bar": "met", "least_change_taken_as_resolved": "12%"}, "Young's modulus": {"bar": "missed, with an error in a change of 21% (23% among films), against a bar of 11% and 64% for predicting no change", "least_change_taken_as_resolved": "26%"}, "refractive index": {"bar": "missed, with an error in a change of 4.1% among films, against a bar of 3.5% and 19% for predicting no change", "least_change_taken_as_resolved": "7%"}, "dielectric constant κ": {"bar": "missed, with an error in a change of 37% (45% among films), against a bar of 15% and 90% for predicting no change", "least_change_taken_as_resolved": "57%"}, "mean bond length": {"bar": "missed, with an error in a change of 2.7% among films, against a bar of 2% and 22% for predicting no change", "least_change_taken_as_resolved": "4%"}, "mean coordination number": {"bar": "missed, with an error in a change of 13% (15% among films), against a bar of 10% and 69% for predicting no change", "least_change_taken_as_resolved": "17%"}}}, "atoms_in_the_cell": {"Ga": 14, "Mg": 4, "O": 61, "Sn": 18}, "density_g_per_cm3": 5.85, "youngs_modulus_gpa": 132.919, "mean_coordination": 5.278, "mean_bond_length_angstrom": 2.001, "formation_energy_ev_per_atom": -1.94, "static_dielectric_constant": 13.504, "refractive_index": 2.024, "bulk_modulus_gpa": 128.602, "shear_modulus_gpa": 50.054, "electronic_dielectric_constant": 3.935, "hse06_gap_between_levels_at_gamma_ev": 2.936, "failures": [], "structure_from_the_learned_potential": {"cubic_cell_side_angstrom": 10.601, "positions_angstrom": {"Ga": [[10.168, 7.083, 4.289], [4.011, 0.989, 1.538], [2.249, 6.869, 6.562], [9.938, 6.765, 8.299], [9.875, 9.538, 6.804], [5.646, 4.262, 0.69], [1.623, 9.038, 8.592], [8.379, 4.655, 10.474], [3.65, 6.181, 0.034], [4.545, 9.243, 7.05], [4.374, 8.953, 10.03], [4.726, 5.215, 5.684], [0.601, 5.117, 0.303], [7.466, 0.763, 8.191]], "Mg": [[3.173, 4.114, 8.318], [2.63, 3.257, 0.661], [2.89, 9.605, 4.561], [8.707, 7.329, 1.797]], "O": [[1.152, 9.214, 10.456], [5.172, 3.327, 5.485], [7.23, 0.523, 2.089], [0.013, 7.376, 2.468], [3.209, 8.322, 6.081], [1.471, 4.39, 1.786], [4.437, 2.887, 1.5], [3.846, 4.702, 3.904], [2.754, 6.944, 2.964], [9.839, 3.315, 0.367], [6.476, 8.496, 2.172], [3.993, 4.383, 10.111], [1.49, 3.874, 9.636], [4.663, 1.053, 3.276], [3.403, 9.587, 8.604], [6.781, 2.432, 7.612], [1.096, 10.09, 7.041], [8.746, 8.865, 0.648], [7.283, 9.331, 4.974], [6.703, 5.423, 10.056], [6.601, 1.26, 4.9], [10.024, 0.705, 1.441], [0.715, 2.588, 7.095], [4.24, 7.084, 9.149], [3.687, 8.214, 0.975], [8.731, 2.737, 3.313], [7.577, 5.293, 5.43], [3.457, 2.287, 7.523], [5.837, 0.043, 7.713], [8.016, 0.477, 9.939], [0.165, 0.946, 9.203], [9.753, 8.821, 8.544], [2.038, 0.877, 4.562], [2.22, 1.432, 1.509], [5.751, 5.12, 7.382], [8.926, 3.158, 5.98], [8.521, 5.394, 1.613], [1.711, 9.553, 2.887], [6.214, 8.572, 9.755], [1.518, 3.502, 4.613], [10.025, 0.368, 4.331], [9.509, 7.983, 5.847], [3.932, 0.176, 6.016], [8.07, 6.433, 7.788], [4.975, 10.563, 0.387], [7.158, 3.124, 0.42], [8.691, 3.689, 8.766], [4.872, 5.875, 1.421], [1.217, 6.433, 5.071], [1.214, 7.345, 8.011], [10.466, 5.154, 7.42], [10.047, 5.122, 4.121], [5.954, 7.954, 7.006], [9.807, 5.969, 10.031], [4.497, 9.114, 3.666], [1.837, 6.52, 0.214], [5.491, 6.628, 4.601], [3.173, 5.305, 6.733], [6.401, 4.134, 2.807], [8.285, 6.98, 3.713], [8.761, 0.426, 6.871]], "Sn": [[9.934, 10.102, 10.25], [6.159, 10.2, 3.641], [5.208, 1.658, 6.619], [4.78, 7.342, 2.78], [6.928, 9.742, 0.601], [7.278, 7.408, 5.471], [8.573, 1.442, 5.031], [7.625, 4.312, 7.198], [2.067, 1.214, 6.505], [6.187, 6.762, 8.647], [0.866, 0.737, 2.921], [0.121, 4.146, 5.803], [1.693, 8.068, 1.565], [1.936, 5.167, 3.552], [8.151, 4.812, 3.481], [4.931, 3.058, 3.508], [10.497, 2.864, 8.977], [8.5, 2.063, 1.426]]}}, "structure_relaxed_by_dft": {"cubic_cell_side_angstrom": 10.592, "positions_angstrom": {"Ga": [[10.158, 7.08, 4.286], [4.005, 0.983, 1.535], [2.249, 6.863, 6.568], [9.93, 6.773, 8.296], [9.864, 9.543, 6.786], [5.634, 4.252, 0.672], [1.617, 9.05, 8.583], [8.365, 4.651, 10.462], [3.645, 6.177, 0.025], [4.546, 9.242, 7.04], [4.373, 8.949, 10.014], [4.72, 5.208, 5.681], [0.591, 5.106, 0.312], [7.461, 0.781, 8.202]], "Mg": [[3.167, 4.099, 8.312], [2.621, 3.249, 0.658], [2.885, 9.599, 4.556], [8.701, 7.319, 1.797]], "O": [[1.152, 9.207, 10.453], [5.177, 3.321, 5.479], [7.225, 0.518, 2.094], [0.014, 7.364, 2.461], [3.214, 8.311, 6.067], [1.469, 4.374, 1.794], [4.423, 2.885, 1.499], [3.836, 4.698, 3.9], [2.751, 6.939, 2.964], [9.834, 3.307, 0.37], [6.472, 8.48, 2.168], [3.99, 4.371, 10.091], [1.496, 3.867, 9.624], [4.657, 1.052, 3.276], [3.398, 9.601, 8.592], [6.769, 2.445, 7.611], [1.096, 10.085, 7.015], [8.742, 8.855, 0.651], [7.283, 9.325, 4.96], [6.691, 5.423, 10.043], [6.594, 1.253, 4.906], [10.015, 0.699, 1.439], [0.713, 2.586, 7.088], [4.232, 7.087, 9.123], [3.687, 8.211, 0.975], [8.731, 2.723, 3.308], [7.577, 5.288, 5.428], [3.456, 2.286, 7.515], [5.834, 0.044, 7.722], [8.017, 0.494, 9.954], [0.17, 0.938, 9.188], [9.738, 8.827, 8.539], [2.044, 0.887, 4.544], [2.207, 1.427, 1.504], [5.744, 5.123, 7.377], [8.92, 3.16, 5.966], [8.51, 5.382, 1.615], [1.704, 9.543, 2.889], [6.223, 8.561, 9.74], [1.524, 3.499, 4.619], [10.015, 0.35, 4.337], [9.498, 7.971, 5.852], [3.938, 0.182, 5.995], [8.064, 6.43, 7.79], [4.984, 10.557, 0.378], [7.144, 3.111, 0.411], [8.679, 3.67, 8.761], [4.871, 5.866, 1.416], [1.214, 6.426, 5.074], [1.207, 7.346, 8.012], [10.443, 5.153, 7.421], [10.044, 5.107, 4.115], [5.958, 7.954, 6.991], [9.789, 5.972, 10.029], [4.494, 9.105, 3.665], [1.831, 6.512, 0.217], [5.496, 6.617, 4.589], [3.161, 5.286, 6.731], [6.404, 4.11, 2.812], [8.278, 6.971, 3.708], [8.749, 0.44, 6.87]], "Sn": [[9.927, 10.093, 10.246], [6.149, 10.196, 3.64], [5.208, 1.656, 6.617], [4.778, 7.334, 2.775], [6.925, 9.725, 0.606], [7.278, 7.402, 5.465], [8.564, 1.439, 5.027], [7.622, 4.316, 7.195], [2.066, 1.221, 6.488], [6.184, 6.764, 8.635], [0.856, 0.737, 2.92], [0.125, 4.148, 5.805], [1.693, 8.06, 1.563], [1.928, 5.167, 3.552], [8.148, 4.796, 3.482], [4.918, 3.059, 3.503], [10.491, 2.858, 8.969], [8.485, 2.054, 1.419]]}}, "run_times": ["r²SCAN response to a field in our DFT code, 4 runs (97 to 103 atoms): 25 to 42 s each on one H100."]}